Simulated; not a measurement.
{"material": "Au(001) on Al-ended Nb₂AlC(0001) (211 MAX structure)", "family": "metal films on ceramics with which they would react", "design": {"metal": "Au(001)", "substrate": "Nb2AlC(0001):Al"}, "interface": "Au(001) on Al-ended Nb₂AlC(0001) (211 MAX structure)", "metal_structure": "fcc", "model": "A clean film on a clean face, at 0 K. It is strained to a common cell with at least six of its atoms to a layer, and never to a smaller one or a multiple of that, even where the two lattices match, so it usually meets the face at many different sites. The work of adhesion is the work to part them, or twice the metal's surface energy if that is less. The contact angle follows from it by the Young–Dupré equation.", "method": "r²SCAN+rVV10 with PAW at 450 eV, in the DFT code. The learned potential PET-MAD searched for the face's reconstruction and the film's placing, and DFT relaxed the lowest that it found, with the ceramic's lower half held and the film's outer layers rigid. There is no dipole correction. Each material's crystal and surface energy, and an insulator's band edges, were calculated once beforehand, and aren't among this design's timed runs.", "check_against_measurements": {"summary": "This method failed its check. On 45 pairs that would react, changes in the work of adhesion were 1.3 J/m² from those of liquid drops, mostly read at second hand, where 0.45 was allowed and predicting none gives 0.94. Under half of the large changes had the right sign. The drops' works were divided by 0.78, for temperature. A real drop lies on the products of its reaction, while this film lies on the unreacted crystal. The angle was not scored, and the height and any barrier are unchecked.", "properties": {}}, "known_limit": "The work to part is the strained film's, while the metal's surface energy is the unstrained one. The contact angle, the cap on the work of adhesion and any interface energy therefore mix the two, and may be biased where the strain changes the film's area by over 5%, as it does in this cell. The size of that bias wasn't calculated.", "warnings": ["This face's ending names its highest atoms, or an ionic crystal's highest cation, which needn't make up its whole outer plane."], "caution": "Some of these results are doubtful; see the notes after them.", "work_of_adhesion_J_per_m2": 2.79, "work_to_part_J_per_m2": 3.49, "work_to_part_before_sides_relax_J_per_m2": 3.89, "work_to_part_by_PET_MAD_J_per_m2": 2.85, "contact_angle_degrees": 0, "metal_surface_energy_J_per_m2": 1.39, "ceramic_surface_energy_mean_of_both_faces_J_per_m2": 2.66, "first_layer_above_highest_ceramic_atom_angstrom": 1.8, "first_layer_to_nearest_ceramic_atom": {"Au–Nb": {"least_angstrom": 3.88, "mean_angstrom": 4.23}, "Au–C": {"least_angstrom": 5.39, "mean_angstrom": 5.6}, "Au–Al": {"least_angstrom": 2.47, "mean_angstrom": 2.53}}, "in_the_top_angstrom_of_a_cell_of_the_bare_face": "1 Al", "area_angstrom2": 99.8, "film_principal_strains": [0.0689, 0.0098], "angle_as_laid_between_film_shortest_in_plane_bond_and_face_shortest_repeat_degrees": 13.9, "k_mesh": [3, 3, 1], "crystals": ["Nb₂AlC is indexed in P63/mmc, with a = 3.099 Å, c = 13.924 Å, as DFT relaxed it. It started from the Materials Project's entry mp-996162, which PET-MAD relaxed first."], "structure_relaxed_by_PET_MAD": {"cell_angstrom": [[-9.297, 0.0, 0.0], [3.099, -10.735, 0.0], [0.0, 0.0, 30.848]], "elements": ["Nb", "Nb", "Nb", "Nb", "Nb", "Nb", "Nb", "Nb", "Nb", "Nb", "Nb", "Nb", "C", "C", "C", "C", "C", "C", "C", "C", "C", "C", "C", "C", "Nb", "Nb", "Nb", "Nb", "Nb", "Nb", "Nb", "Nb", "Nb", "Nb", "Nb", "Nb", "Al", "Al", "Al", "Al", "Al", "Al", "Al", "Al", "Al", "Al", "Al", "Al", "Nb", "Nb", "Nb", "Nb", "Nb", "Nb", "Nb", "Nb", "Nb", "Nb", "Nb", "Nb", "C", "C", "C", "C", "C", "C", "C", "C", "C", "C", "C", "C", "Nb", "Nb", "Nb", "Nb", "Nb", "Nb", "Nb", "Nb", "Nb", "Nb", "Nb", "Nb", "Al", "Al", "Al", "Al", "Al", "Al", "Al", "Al", "Al", "Al", "Al", "Al", "Au", "Au", "Au", "Au", "Au", "Au", "Au", "Au", "Au", "Au", "Au", "Au", "Au", "Au", "Au", "Au", "Au", "Au", "Au", "Au", "Au", "Au", "Au", "Au", "Au", "Au", "Au", "Au", "Au", "Au", "Au", "Au", "Au", "Au", "Au", "Au", "Au", "Au", "Au", "Au", "Au", "Au", "Au", "Au"], "positions_angstrom": [[-4.647, -6.26, 5.5], [-6.196, -3.577, 5.5], [-7.746, -0.893, 5.5], [-1.548, -6.26, 5.5], [-3.098, -3.577, 5.5], [-4.647, -0.893, 5.5], [-3.098, -8.944, 5.5], [1.551, -6.26, 5.5], [0.001, -3.577, 5.5], [-1.548, -0.893, 5.5], [0.001, -8.944, 5.5], [-6.196, -8.944, 5.5], [-4.647, -8.05, 6.677], [-6.197, -5.366, 6.677], [-7.746, -2.682, 6.677], [-1.548, -8.05, 6.677], [-3.098, -5.366, 6.677], [-4.647, -2.682, 6.677], [-3.098, -10.733, 6.677], [1.55, -8.05, 6.677], [0.001, -5.366, 6.677], [-1.548, -2.682, 6.677], [0.001, -10.733, 6.677], [-6.197, -10.733, 6.677], [-3.098, -7.155, 7.939], [-4.648, -4.471, 7.939], [-6.198, -1.787, 7.939], [0.0, -7.155, 7.939], [-1.549, -4.471, 7.939], [-3.098, -1.787, 7.939], [-1.549, -9.839, 7.939], [-6.198, -7.155, 7.939], [-7.747, -4.471, 7.939], [0.0, -1.787, 7.939], [1.55, -9.839, 7.939], [-4.648, -9.839, 7.939], [-4.648, -6.262, 10.19], [-6.198, -3.578, 10.19], [-7.747, -0.895, 10.19], [-1.55, -6.262, 10.19], [-3.099, -3.578, 10.19], [-4.648, -0.895, 10.19], [-3.099, -8.946, 10.19], [1.55, -6.262, 10.19], [-0.0, -3.578, 10.19], [-1.55, -0.895, 10.19], [0.0, -8.946, 10.19], [-6.198, -8.946, 10.19], [-3.104, -7.149, 12.449], [-4.652, -4.481, 12.452], [-6.202, -1.79, 12.435], [0.004, -7.149, 12.449], [-1.552, -4.484, 12.448], [-3.105, -1.788, 12.429], [-1.556, -9.832, 12.431], [-6.198, -7.15, 12.457], [-7.743, -4.485, 12.454], [-0.004, -1.791, 12.432], [1.547, -9.828, 12.436], [-4.654, -9.832, 12.44], [-4.652, -8.043, 13.702], [-6.196, -5.382, 13.722], [-7.753, -2.688, 13.676], [-1.546, -8.041, 13.687], [-3.107, -5.375, 13.712], [-4.65, -2.673, 13.677], [-6.205, 0.002, 13.677], [1.548, -8.037, 13.703], [0.012, -5.378, 13.709], [-1.558, -2.687, 13.671], [-3.109, 0.011, 13.666], [-9.303, 0.001, 13.677], [-4.646, -6.272, 14.976], [-6.19, -3.569, 14.921], [-7.754, -0.904, 14.911], [-1.542, -6.26, 14.96], [-3.106, -3.568, 14.92], [-4.649, -0.882, 14.912], [-3.089, -8.941, 14.926], [1.558, -6.269, 14.986], [-0.009, -3.574, 14.914], [-1.568, -0.896, 14.899], [-0.002, -8.945, 14.932], [-6.203, -8.953, 14.938], [-2.955, -7.265, 17.216], [-4.647, -4.368, 17.181], [-6.153, -1.752, 17.13], [-0.054, -7.236, 17.231], [-1.606, -4.544, 17.145], [-3.147, -1.819, 17.162], [-1.552, -9.679, 17.166], [-6.15, -7.416, 17.298], [-7.695, -4.266, 17.137], [-0.16, -1.809, 17.095], [1.498, -9.87, 17.11], [-4.597, -9.844, 17.046], [-7.689, -18.742, 19.228], [-10.91, -11.398, 18.989], [-7.882, -11.661, 19.055], [-9.239, -14.453, 19.144], [-10.711, -16.983, 18.939], [-11.136, -19.719, 19.348], [-12.358, -14.144, 19.151], [-13.901, -16.806, 18.87], [-4.758, -19.541, 19.406], [-14.067, -11.695, 18.85], [-6.271, -14.354, 18.969], [-5.848, -17.528, 21.277], [-6.559, -20.636, 21.244], [-6.616, -10.685, 21.308], [-7.594, -13.614, 21.324], [-8.538, -16.597, 21.109], [-9.3, -19.496, 21.387], [-10.388, -12.783, 21.303], [-11.247, -15.57, 21.317], [-12.268, -18.273, 21.348], [-13.12, -11.733, 21.364], [-14.099, -14.693, 21.316], [-7.482, -18.513, 23.297], [-11.426, -10.705, 23.297], [-8.609, -11.681, 23.297], [-9.454, -14.609, 23.297], [-10.3, -17.537, 23.297], [-11.145, -20.464, 23.297], [-12.272, -13.633, 23.297], [-13.117, -16.561, 23.297], [-4.665, -19.489, 23.297], [-15.089, -12.657, 23.297], [-6.637, -15.585, 23.297], [-5.651, -17.537, 25.348], [-6.496, -20.464, 25.348], [-6.778, -10.705, 25.348], [-7.623, -13.633, 25.348], [-8.468, -16.561, 25.348], [-9.313, -19.489, 25.348], [-10.44, -12.657, 25.348], [-11.285, -15.585, 25.348], [-12.131, -18.513, 25.348], [-13.258, -11.681, 25.348], [-14.103, -14.609, 25.348]]}, "structure_relaxed_by_DFT": {"cell_angstrom": [[-9.297, 0.0, 0.0], [3.099, -10.735, 0.0], [0.0, 0.0, 30.848]], "elements": ["Nb", "Nb", "Nb", "Nb", "Nb", "Nb", "Nb", "Nb", "Nb", "Nb", "Nb", "Nb", "C", "C", "C", "C", "C", "C", "C", "C", "C", "C", "C", "C", "Nb", "Nb", "Nb", "Nb", "Nb", "Nb", "Nb", "Nb", "Nb", "Nb", "Nb", "Nb", "Al", "Al", "Al", "Al", "Al", "Al", "Al", "Al", "Al", "Al", "Al", "Al", "Nb", "Nb", "Nb", "Nb", "Nb", "Nb", "Nb", "Nb", "Nb", "Nb", "Nb", "Nb", "C", "C", "C", "C", "C", "C", "C", "C", "C", "C", "C", "C", "Nb", "Nb", "Nb", "Nb", "Nb", "Nb", "Nb", "Nb", "Nb", "Nb", "Nb", "Nb", "Al", "Al", "Al", "Al", "Al", "Al", "Al", "Al", "Al", "Al", "Al", "Al", "Au", "Au", "Au", "Au", "Au", "Au", "Au", "Au", "Au", "Au", "Au", "Au", "Au", "Au", "Au", "Au", "Au", "Au", "Au", "Au", "Au", "Au", "Au", "Au", "Au", "Au", "Au", "Au", "Au", "Au", "Au", "Au", "Au", "Au", "Au", "Au", "Au", "Au", "Au", "Au", "Au", "Au", "Au", "Au"], "positions_angstrom": [[-4.647, -6.26, 5.5], [-6.196, -3.577, 5.5], [-7.746, -0.893, 5.5], [-1.548, -6.26, 5.5], [-3.098, -3.577, 5.5], [-4.647, -0.893, 5.5], [-3.098, -8.944, 5.5], [1.551, -6.26, 5.5], [0.001, -3.577, 5.5], [-1.548, -0.893, 5.5], [0.001, -8.944, 5.5], [-6.196, -8.944, 5.5], [-4.647, -8.05, 6.677], [-6.197, -5.366, 6.677], [-7.746, -2.682, 6.677], [-1.548, -8.05, 6.677], [-3.098, -5.366, 6.677], [-4.647, -2.682, 6.677], [-3.098, -10.733, 6.677], [1.55, -8.05, 6.677], [0.001, -5.366, 6.677], [-1.548, -2.682, 6.677], [0.001, -10.733, 6.677], [-6.197, -10.733, 6.677], [-3.098, -7.155, 7.939], [-4.648, -4.471, 7.939], [-6.198, -1.787, 7.939], [0.0, -7.155, 7.939], [-1.549, -4.471, 7.939], [-3.098, -1.787, 7.939], [-1.549, -9.839, 7.939], [-6.198, -7.155, 7.939], [-7.747, -4.471, 7.939], [0.0, -1.787, 7.939], [1.55, -9.839, 7.939], [-4.648, -9.839, 7.939], [-4.648, -6.262, 10.19], [-6.198, -3.578, 10.19], [-7.747, -0.895, 10.19], [-1.55, -6.262, 10.19], [-3.099, -3.578, 10.19], [-4.648, -0.895, 10.19], [-3.099, -8.946, 10.19], [1.55, -6.262, 10.19], [0.0, -3.578, 10.19], [-1.55, -0.895, 10.19], [0.0, -8.946, 10.19], [-6.198, -8.946, 10.19], [-3.1, -7.156, 12.428], [-4.648, -4.48, 12.431], [-6.203, -1.793, 12.419], [0.006, -7.156, 12.428], [-1.55, -4.486, 12.431], [-3.104, -1.792, 12.416], [-1.555, -9.842, 12.414], [-6.196, -7.158, 12.433], [-7.742, -4.483, 12.432], [-0.004, -1.794, 12.418], [1.548, -9.838, 12.421], [-4.654, -9.844, 12.422], [-4.65, -8.057, 13.674], [-6.191, -5.379, 13.688], [-7.748, -2.696, 13.665], [-1.546, -8.052, 13.664], [-3.096, -5.378, 13.687], [-4.649, -2.681, 13.666], [-6.209, -0.007, 13.666], [1.553, -8.048, 13.68], [0.01, -5.384, 13.684], [-1.56, -2.693, 13.659], [-3.106, 0.004, 13.654], [-9.303, -0.008, 13.669], [-4.641, -6.273, 14.932], [-6.19, -3.584, 14.907], [-7.758, -0.914, 14.904], [-1.537, -6.27, 14.937], [-3.107, -3.581, 14.91], [-4.652, -0.889, 14.897], [-3.093, -8.948, 14.903], [1.565, -6.267, 14.942], [-0.01, -3.585, 14.894], [-1.573, -0.906, 14.888], [-0.001, -8.949, 14.908], [-6.199, -8.956, 14.916], [-2.957, -7.273, 17.191], [-4.655, -4.482, 17.182], [-6.147, -1.778, 17.112], [0.008, -7.242, 17.222], [-1.607, -4.57, 17.124], [-3.189, -1.835, 17.169], [-1.542, -9.662, 17.141], [-6.128, -7.399, 17.27], [-7.71, -4.312, 17.117], [-0.211, -1.845, 17.096], [1.509, -9.86, 17.099], [-4.579, -9.826, 17.042], [-7.667, -18.751, 19.189], [-10.952, -11.364, 18.984], [-7.937, -11.661, 19.044], [-9.253, -14.477, 19.108], [-10.663, -17.072, 19.013], [-11.242, -19.794, 19.341], [-12.335, -14.155, 19.093], [-13.845, -16.79, 18.918], [-4.811, -19.52, 19.374], [-14.085, -11.738, 18.786], [-6.294, -14.392, 18.95], [-5.841, -17.506, 21.226], [-6.558, -20.657, 21.177], [-6.594, -10.701, 21.221], [-7.603, -13.602, 21.249], [-8.538, -16.609, 21.02], [-9.302, -19.498, 21.289], [-10.38, -12.798, 21.21], [-11.248, -15.549, 21.252], [-12.269, -18.249, 21.26], [-13.084, -11.707, 21.254], [-14.083, -14.652, 21.236], [-7.473, -18.506, 23.156], [-11.417, -10.698, 23.156], [-8.6, -11.674, 23.156], [-9.445, -14.602, 23.156], [-10.29, -17.53, 23.156], [-11.135, -20.457, 23.156], [-12.262, -13.626, 23.156], [-13.107, -16.554, 23.156], [-4.656, -19.482, 23.156], [-15.079, -12.65, 23.156], [-6.628, -15.578, 23.156], [-5.642, -17.53, 25.206], [-6.487, -20.457, 25.206], [-6.768, -10.698, 25.206], [-7.614, -13.626, 25.206], [-8.459, -16.554, 25.206], [-9.304, -19.482, 25.206], [-10.431, -12.65, 25.206], [-11.276, -15.578, 25.206], [-12.121, -18.506, 25.206], [-13.248, -11.674, 25.206], [-14.093, -14.602, 25.206]]}, "work_of_adhesion_is_capped": "The calculated work to part is larger than the metal's own work of cohesion, so the work of adhesion is the latter. The work to part is the interface's, and a margin of under about 0.1 J/m² doesn't settle which would break first.", "notes_on_the_results": {"warnings": ["The first layer's atoms have moved sideways against one another by 0.7 Å in rms, so that layer has turned or rearranged under the rest of the film, and the results are for that structure. In PET-MAD this placing takes 2.85 J/m² to part, against a median of 2.80 for all 16.", "By PET-MAD's energies of known phases, these two would react, by 0.06 eV an atom. This is their contact before any new phase has grown."]}, "run_times": ["search of a film's placings with PET-MAD (140 atoms): 89 s on 16 vCPUs (Intel Xeon).", "r²SCAN+rVV10 relaxation of a slab, 5 runs (44 to 140 atoms): 30 to 2,438 s each on 16 vCPUs (AMD EPYC, Intel Xeon)."]}